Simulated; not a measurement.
{"formula": "CaCd3F8", "space_group": "Pm-3m", "property": "orbital make-up of the electronic states", "method": {"name": "r²SCAN, with Löwdin's projections of the states", "program": "our DFT code", "known_error": "In our tests on 61 crystals, our DFT code and VASP agreed within 0.05 eV on a centre and 1 point on a share nine times in ten, but another choice of orbitals often changes a share by 10 to 60% of itself, and typically moves a centre by 0.1 eV, or by 0.3 for an early metal's d and 0.7 for a metal's p."}, "notes": ["Our DFT code projects the states on free atoms' orbitals, made orthogonal by Löwdin's method, and our own script averages over energy, so counts and shares are approximate.", "A shell's centre is the mean energy of the middle 80% of its filled states, over all its element's atoms, and its marks are the means around their 10% and 90% points. Its count includes its share of the bonds, so a formally empty shell has one too.", "What a shell has below the lowest energy that is counted, as in the 2s bands of N, O and F, is left out, so its count can be short.", "In our tests against measurement (in arXiv:1505.05245 and arXiv:2007.11150), r²SCAN put the d states of Zn and Cd 1.6 to 3.2 eV too high.", "Energies are from the valence-band top, and states are counted down to −12 eV, or −17 for Cd 4d. A shell may have gaps between its marks, so its centre is a mean and needn't be a level. Weight in a distant band can pull a mark far out, and the centre too.", "The shares of the highest filled and the lowest empty state are means over any states that are degenerate with them. Those within 0.3 eV can differ, since a flatter band nearby can outweigh that state.", "The empty d shell of Ca is projected on for the shares, and not for the counts.", "The d shell of Ca is wide enough to take in part of the neighbours' states, so its weight in the filled states can be too high.", "The remaining notes are on the crystal's structure and ground state.", "The gap of a halide in r²SCAN is typically 25 to 35% too narrow, by our tests."], "caution": "Some of these results are doubtful; see the notes after them.", "values": {"filled_shells": {"Cd 4d": {"electrons_per_atom": 10.0, "centre_eV": -4.63, "lower_mark_eV": -5.2, "upper_mark_eV": -2.4}, "F 2p": {"electrons_per_atom": 5.8, "centre_eV": -1.59, "lower_mark_eV": -3.8, "upper_mark_eV": -0.4}}, "shares_within_0.3_eV_of_the_valence_band_top_percent": {"F 2p": 88, "Cd 4d": 11}, "shares_within_0.3_eV_of_the_conduction_band_bottom_percent": {"F 2p": 5, "the rest": 95}, "shares_of_the_highest_filled_state_percent": {"F 2p": 90, "Cd 4d": 10}, "shares_of_the_lowest_empty_state_percent": {"F 2p": 3, "the rest": 97}}, "structure": {"cell": {"a": 5.402}, "sites": [["Ca", "1a", 0, 0, 0], ["Cd", "3c", 0, 0.5, 0.5], ["F", "8g", 0.2504, 0.2504, 0.2504]], "relaxed_in": "r²SCAN", "starting_structure": "a calculated one from the Alexandria database"}, "ground_state": {"method": "r²SCAN", "program": "our DFT code", "energy_above_hull_meV_per_atom": 2, "magnetic_order": "none"}, "notes_on_the_results": {"notes": ["The rest of the states lies in shells that aren't named, such as most elements' outer s, or in no orbital, as between the atoms. At the conduction-band bottom it is so large that the named shells are a poor description. Most metals' empty p shells aren't projected on, so their neighbours' counts and shares take in part of that weight."]}, "run_times": {"this_property": ["Our DFT code, r²SCAN single point with density of states, 2 runs (12 atoms, 5×5×5 k-mesh, 10×10×10 k-mesh for the density of states): 3 to 8 s each on 16 vCPUs.", "Of these, the runs added for the analysis of the shells (methods run: r²SCAN) used 2.1 vCPU-minutes.", "Of these, the runs added for the analysis of the band edges (methods run: r²SCAN) used 48 vCPU-seconds.", "A calculation may also rest on runs that weren't added for it."]}}